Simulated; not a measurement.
{"formula": "C26H24Cd2N6O14", "space_group": "P-1", "property": "band gap under pressure", "method": {"name": "r²SCAN+rVV10, from cells of slightly less and more volume with the shape and atoms relaxed, at 0 K", "program": "dft", "known_error": "In our tests of r²SCAN on nine mostly stiff crystals without moments, the gap's dE/d ln V was on average 1.0 eV from the measured one and its dE/dP 7 meV per GPa, though a soft crystal's error per GPa can be many times that."}, "notes": ["The remaining notes are on the crystal's structure and ground state.", "The gap in r²SCAN+rVV10 is typically 20 to 30% too narrow, by our tests."], "values": {"gap_slope_with_pressure_meV_per_GPa": null, "gap_slope_with_log_volume_eV": null, "least_direct_gap_slope_with_log_volume_eV": null, "hydrostatic_bulk_modulus_GPa": null}, "structure": {"cell": {"a": 8.387, "b": 9.712, "c": 10.423, "alpha": 94.1, "beta": 103.42, "gamma": 112.46}, "sites": [["N", "2i", 0.0488, 0.0719, 0.2498], ["N", "2i", 0.1863, 0.017, 0.9267], ["N", "2i", 0.1725, 0.4759, 0.8483], ["H", "2i", 0.1011, 0.8385, 0.0383], ["H", "2i", 0.1716, 0.1401, 0.7656], ["H", "2i", 0.1811, 0.6869, 0.2454], ["H", "2i", 0.1954, 0.2764, 0.1856], ["H", "2i", 0.2565, 0.7049, 0.715], ["H", "2i", 0.2761, 0.4236, 0.5431], ["H", "2i", 0.354, 0.1071, 0.119], ["H", "2i", 0.3823, 0.2334, 1.0035], ["H", "2i", 0.3628, 0.8367, 0.9422], ["H", "2i", 0.421, 0.911, 0.3437], ["H", "2i", 0.4815, 0.9064, 0.1124], ["H", "2i", 0.4685, 0.9208, 0.6411], ["Cd", "2i", 0.2341, 0.0799, 0.4442], ["C", "2i", 0.0046, 0.3402, 0.4169], ["C", "2i", 0.0472, 0.5068, 0.7432], ["C", "2i", 0.0594, 0.7985, 0.5227], ["C", "2i", 0.0711, 0.8811, 0.9473], ["C", "2i", 0.0749, 0.1733, 0.163], ["C", "2i", 0.1103, 0.0413, 0.8073], ["C", "2i", 0.1145, 0.6317, 0.6837], ["C", "2i", 0.1335, 0.5914, 0.2949], ["C", "2i", 0.1847, 0.4414, 0.4608], ["C", "2i", 0.2496, 0.5671, 0.4007], ["C", "2i", 0.3611, 0.118, 0.0168], ["C", "2i", 0.4406, 0.6797, 0.4556], ["C", "2i", 0.4889, 0.9204, 0.0103], ["O", "2i", 0.0555, 0.1659, 0.5516], ["O", "2i", 0.1096, 0.3723, 0.9076], ["O", "2i", 0.2267, 0.8772, 0.5492], ["O", "2i", 0.3332, 0.5542, 0.8707], ["O", "2i", 0.4073, 0.0048, 0.3269], ["O", "2i", 0.4704, 0.3233, 0.4313], ["O", "2i", 0.5041, 0.7788, 0.3855]], "relaxed_in": "r²SCAN+rVV10", "starting_structure": "a measured one from the Crystallography Open Database"}, "ground_state": {"method": "r²SCAN+rVV10", "program": "dft", "energy_above_hull_meV_per_atom": 271, "band_gap_eV": 2.27, "magnetic_order": "none"}, "notes_on_the_results": {"notes": ["Under pressure the structure rearranges, with atoms moving by up to 0.21 Å, so the numbers that follow may be far off, and don't count as results. With 2% less and more volume (steps of 0.02 in ln V), and the shape and atoms relaxed, the pressure changes by +0.14 and −0.14 GPa, which is a bulk modulus of 7.1 GPa. Each 1% of volume changes a by −0.13%, b by 0.44% and c by 0.67%, and the angles too. The r²SCAN+rVV10 gap changes by −34 meV when squeezed and by +41 meV when stretched, so dE/d ln V is 1.87 eV and dE/dP is −262.5 meV per GPa. The least direct gap changes by −26 meV when squeezed and by +37 meV when stretched. Those make no single slope. The squeezed side alone gives a dE/d ln V of 1.30 eV and the stretched side 1.84, and neither counts as a result.", "The remaining notes are on the crystal's structure and ground state.", "Its volume ends 5% smaller than in the measured structure from which it began. The calculation leaves out thermal and zero-point expansion."]}, "run_times": {"this_property": ["r²SCAN+rVV10 relaxation in a fixed cell, 11 runs (72 atoms, 60 k-points): from 72 s (7 steps) to 7.0 min (10 steps) on 16 vCPUs, summing to 33 min.", "r²SCAN+rVV10 single point with band energies, 3 runs (72 atoms, 18 k-points, bands at 66 k-points): 25 s to 1.7 min each on 16 vCPUs, summing to 3.8 min.", "Together these used 9.7 vCPU-hours."]}}